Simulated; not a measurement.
{"formula": "SrGa2S4", "space_group": "Fddd", "property": "the gap in a hybrid whose share of exact exchange follows the crystal's screening", "method": {"name": "a dielectric-dependent hybrid, starting from the crystal as relaxed in r²SCAN", "program": "dft", "run_in": "DD-r²SCANH with spin–orbit coupling", "in_general": "DD-r²SCANH is r²SCAN with a share 1/ε∞ of exact exchange at every range. Elements beyond Ni bring spin–orbit coupling, except beside some lanthanides. Zero-point motion, narrowing wide gaps by up to 1 eV, is omitted. Allowing for both, over 39 solids (Riemelmoser et al., 2026, Nat. Commun. 17, 8323) its mean error was 0.1 eV for gaps under 4.5 eV and 0.4 above. HSE06 rivals it only below 2 eV. The DFT code gives the permittivity and the levels, and our own scripts find the band edges among them.", "caveats": ["This hybrid has no fitted number, but its authors chose r²SCAN as its base by agreement with measured band gaps, and this crystal may have been among those compared."]}, "notes": ["The DFT code calculated the crystal as relaxed in r²SCAN, with no atom moved, in the dielectric-dependent hybrid DD-r²SCANH, which here is r²SCAN with 20.7% exact exchange at every range."], "values": {"band_gap_by_DD-r²SCANH_in_eV": 4.61, "excess_of_the_least_direct_gap_over_the_band_gap_by_DD-r²SCANH_in_eV": 0.01, "electronic_permittivity_by_r²SCAN": 4.83}, "structure": {"origin_choice": 2, "cell": {"a": 12.257, "b": 20.592, "c": 21.041}, "sites": [["Sr", "8a", 0.125, 0.125, 0.125], ["Sr", "8b", 0.125, 0.125, 0.625], ["Sr", "16g", 0.125, 0.125, 0.3733], ["Ga", "32h", 0.0858, 0.3037, 0.2498], ["Ga", "32h", 0.1235, 0.2627, 0.7505], ["S", "32h", 0.0011, 0, 0.9182], ["S", "32h", 0.0012, 0.2503, 0.6685], ["S", "32h", 0.0062, 0.3451, 0.499], ["S", "32h", 0.0149, 0.0773, 0.751]], "relaxed_in": "r²SCAN", "starting_structure": "a calculated one from the Materials Project"}, "notes_on_the_results": {"notes": ["That share is the inverse of the electronic permittivity, which by perturbation theory in r²SCAN is 4.83, the mean of the principal values 4.33, 4.88 and 5.28.", "Band gap in DD-r²SCANH, with spin–orbit coupling: 4.61 eV, indirect, from a point near k = (0, 0.67, 0) to a point near k = (0, 0.33, 0). At their nearest, the two edges' k-points lie 0.10 Å⁻¹ apart. The least direct gap is 4.62 eV, at a point near k = (0, 0.33, 0). Without the coupling the band gap is 4.62 eV. Here k is in the reciprocal axes of the conventional cell."]}, "run_times": {"this_calculation": ["r²SCAN DFPT permittivity and Born charges with their ground state (56 atoms, 2×2×2 k-mesh, 2×2×2 k-mesh for the density and further k-points of its own for the field's response): 3.0 min on 16 vCPUs (Intel Xeon).", "r²SCAN-based global hybrid single point with band energies (56 atoms, 4 k-points, bands at 5 k-points): 5.1 min on 32 vCPUs (AMD EPYC).", "r²SCAN+SOC single point with band energies (56 atoms, 4 k-points, with a search for the band edges over many further k-points): 2.0 min on 16 vCPUs (Intel Xeon).", "r²SCAN-based global hybrid+SOC single point with band energies (56 atoms, 4 k-points, bands at 4 k-points): 51 min on 32 vCPUs (AMD EPYC).", "Together these used 31 vCPU-hours."]}}